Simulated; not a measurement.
{"film": "NiSi2", "face": "NiSi₂(111)", "precursor": "Ni(CO)4", "co_reactants": ["Si2H6"], "about": "A calculated cycle of thermal atomic layer deposition (ALD), in growth on one face of the film itself, so it says nothing of nucleation on another material. Its values are calculated, and use a measurement only where they say so. The precursor and the process may never have been tried, and volatility wasn't calculated. * marks an adsorbed species, (g) a gas and (s) a solid. Formulas show which atoms are joined, and no multiple bonds.", "caveat": "In rev-vdW-DF2's tests of this slab with Cl, CO and an adatom, a finer k-mesh than the energies' moved an energy of adsorption by up to 0.02 eV (2.5%), a wider cell (where the site was the same) by 0.009 eV (1.1%), and more held layers by 0.01 eV (1.2%), where the percentages are of those energies' mean size.", "series": ["Thermal ALD on NiSi₂(111) with Si2H6, in which the metal's precursor changes", "Thermal ALD on NiSi₂(111) from Ni(CO)4, in which the co-reactant changes", "Thermal ALD from Ni(CO)4 and Si2H6, in which the film or its face changes"], "conditions": "Ni(CO)4 at 10 Pa for 2 s, then Si2H6 at 100 Pa for 10 s, each followed by 5 s in vacuum.", "method": {"slab": "The slab was cut from the crystal at rev-vdW-DF2's lattice (a = 5.437 Å), and is 10.9 Å thick, with its lowest 50% of atoms held and Si outermost. In rev-vdW-DF2 it had the lowest surface energy of 18 endings of 9 low-index faces that aren't polar, each in its smallest cell, at chemical potentials midway between those of the film's equilibria with its two neighbouring solids.", "dft": "Plane-wave PAW DFT in our DFT code. Each adsorbed fragment and each step was calculated alone on a slab about 11 to 14 Å wide. Learned potentials proposed poses and paths, and rev-vdW-DF2 gave the structures and the adsorbates' harmonic vibrations. r²SCAN+rVV10, optB88-vdW and RPBE are single points on those. optB88-vdW is close kin to rev-vdW-DF2, so their agreement shows little. RPBE has no dispersion, and can leave a molecule unbound on those structures, which acts as a false barrier to its landing, so its kinetics means little for bulky precursors.", "network": "The steps were listed by rule: the loss of each ligand, the scissions of small fragments, chosen transfers of H and of ligands, and the ways to volatile products. A step outside that list may be faster. A metal complex or silane that any of our cycles doses is taken only in the pose in which it lands, even where a step makes it on the face. Some have a form that is lower by 0.2 to about 2 eV, so such a step can be far too slow. No step here joins C* to C2*, which can matter. ", "rates": "Harmonic transition-state theory, on the adsorbates' own modes less a saddle's lowest, with those under 50 cm⁻¹ raised to that, and ideal gases with their full entropy. There's no tunnelling, and equivalent paths count once. Diffusion and a molecule's landing in its adsorbed state are assumed to have no barrier. An atom joins or leaves a solid, with no barrier, as a bare adatom. On a flat face a lone one usually lies well above the solid, so the last ligand may leave more easily at a real step or island. A metal atom can also do so with one of the face's O, as at a kink, and in a further run with one halogen. Either can give etching, which may or may not be real. Where DFT's layers of a compound film's own elements, or of Al or Zn, gather into islands, atoms also pass straight between those and the solids, which can speed etching as well as growth, though a step's values are a lone adatom's. Other atoms first have to leave theirs.", "simulation": "Our own mean-field rate equations, with 15 sites a nm² and nothing fitted to measurements, ran from the clean face for up to 100 cycles. Residues can go on building up for thousands, so even a growth that isn't marked as still changing may later fall, or stop. By-products never return, one with a metal, Si or B but no C or H leaves no faster than its vapour pressure in that functional allows (where it isn't also a reactant, and the calculated solids and 100 Pa of O2 can make it up; RPBE's is often many powers of ten above the others', and can give false etching), and the face keeps its structure. In a cycle, residues stay on top and block the face, and a solid that their chemical potentials favour is only noted. The precursor was also run by itself, on the steps that all its cycles on this face share, and once more with its metal's carbides, nitrides, oxides and phosphides free to grow and one atomic layer of the film within reach. Any carbon of its own can also become graphite, with no barrier, in a third such run, and in no other. In those three its own O, and its N except on a nitride, are crowded as its other fragments are. No other solid has a surface of its own, so the model can miss the growth of an oxide that ends a real window. The cycles ended sooner only where they repeated exactly, or were very slow to integrate. Any others are marked as still changing if their deposit varied by over 5% plus 0.005 atoms a nm² in the last 30, unless they swing. A swing's mean can depend on the time steps. The metal and each calculated compound of the film's two elements can grow, with no barrier to nucleation or to mixing, though a bare metal atom reaches a compound only through its pure solid, and one atomic layer of the earlier film can react in each cycle, or in the whole of a reactant's run by itself. Many windows rest on that depth. Si or B that nothing takes up stays adsorbed, so its dose limits itself by assumption. Bare foreign adatoms that are under 1e-20 a site name no solid, unless the face also holds islands of them, or bare carbon chains.", "crowding": "A fragment's binding weakens as in DFT's layers of it, or of one with the same two or more atoms other than H, and steeply beyond the densest, which a small cell can make too sharp for a large ligand. Any other, and NH3, is raised by the layer's spreading pressure times its van der Waals footprint, and if it's volatile by at most its binding. Any attraction in DFT's layers is left out, unless single atoms gather into islands. A gas with a calculated vapour pressure counts as volatile above 1e-4 Pa, a sharp switch that can itself start or stop the growth. Only this cycle's own layers lend their curves, so another cycle on this face may crowd the same fragment differently. A molecule that may lie on top of the layer takes almost no room, so one that evaporates slowly can pile up past a layer. A metal complex's saddle is raised as its reactants are, and any other by the mean of its two sides. There are no hydrogen bonds between unlike species, so NH3 and H2O are hindered too much. In 5678 of our rev-vdW-DF2 calculations of a fragment or a saddle in a layer of another, made after this rule was chosen, the mean rise was 0.52 eV, and 0.80 eV by this rule, whose mean error was 0.50 eV (77% of the rises' mean size). 40% of those layers were of O, CO, Cl or F, and 75% on pure metals. A full layer can jam, since a step's products need their whole size in it, which can give a false lack of growth. Growth can be very sensitive to those sizes: making one residue 7% smaller cut one cycle's a hundredfold, and giving fragments that differ only in H their own sizes, in place of one, moved some onsets by over 200 K, in several functionals alike. The model also assumes that H crowds only H, that bare metal atoms crowd only each other, that a co-reactant's own O, N, halogen, Si, B, Al or Zn species crowd only each other (but for O beside a halide or oxide precursor), and that all the rest crowd each other. In DFT's layers those groups do crowd each other. The assumption stands in for a real layer's defects and for reactions on top of it, so the groups' amounts can add up to more than a real face holds. One further run has a single group."}, "checks_against_measurements": ["This model missed our pass mark against published processes (70% of each outcome right, and temperatures within 50 K, better than guessing their median and 75% in order). So did an earlier version, whose cases guided its changes. It ran at its own doses, on flat faces, and is fitted to no case, but wasn't built blind to any. Growth counted, self-limited or not, at any temperature that the paper tried, unless one foreign solid stayed favoured. The figures are rev-vdW-DF2's. Its new cases are too few for a pass. Of 6 processes that grew the metal, it grew it in 3, but all of those are just old cases with one more dose. In 6 that grew an oxide or a nitride, it grew no metal, but nothing else either. For 7 precursors, its temperatures of decomposition were a mean 219 K from the published ones (42% of the absolute temperature; +162 K with its sign), or 120 K (23%; +40 K) if their carbon can become graphite, against 85 K for guessing their median. Many of the published ones are only upper bounds, and one is disputed. On the old cases, which are no test of the changes, it grew the metal in 19 of the 24 that did (RPBE in 4, and rev-vdW-DF2 in 2 if every adsorbate crowds every other), and wrongly in 3 of the 11 that didn't. It was off by 78 K (16%; +58 K) in 18 lowest reported temperatures of growth, against 47 K for guessing, and by 267 K (50%; +255 K) in 8 of decomposition, or 126 K (24%; +37 K) with graphite, against 86 K. Temperatures outside 50 to 650 °C count as those ends, and without graphite 9 of the 15 precursors didn't decompose below 650 °C. Most of the processes that grew the metal burn the ligands of Ru, Rh or Ir, and none confirms the model's growth from a chloride, or of a silicide or an aluminide.", "Against the tabulated enthalpies of 26 whole reactions of 12 precursors (halides, carbonyls and RuO₄), for each molecule of precursor, the mean absolute error was 1.57 eV (47% of the mean size) in rev-vdW-DF2, 1.59 (47%) in r²SCAN+rVV10, 1.94 (57%) in optB88-vdW and 1.76 (52%) in RPBE. Every one was too far uphill in every method, so the methods' spread doesn't show this error. VASP repeated three of them in all but RPBE, and was a further 0.05 to 0.36 eV uphill (2% to 13% of the error). In rev-vdW-DF2, 93 differences between them of over 0.3 eV (5.1 on average) were 15% off, and 95% had the right sign. So rev-vdW-DF2 missed our pass mark (0.5 eV and 15%). For 3 that burn two precursors' ligands, the mean absolute error was 5.53 eV (8.9% of the mean size) in rev-vdW-DF2, 4.46 (7.1%) in r²SCAN+rVV10, 5.67 (9.1%) in optB88-vdW and 4.88 (7.8%) in RPBE. So rev-vdW-DF2 missed our pass mark (the same).", "Against 15 barriers of small molecules on Ru, Rh, Ir and NiAl, derived from measurements (three are those of functionals that match molecular beams, one of them RPBE), the mean absolute error was 0.41 eV (46% of the mean size) in rev-vdW-DF2, 0.50 (55%) in r²SCAN+rVV10, 0.35 (39%) in optB88-vdW and 0.16 (18%) in RPBE. On average rev-vdW-DF2 put the 7 from the gas 0.56 eV (77%) too low, the 5 splittings on the surface 0.29 eV (31%) too low and the 3 recombinations 0.28 eV (22%) too high. In rev-vdW-DF2, 29 differences between them of over 0.2 eV (0.87 on average) were 58% off, and 86% had the right sign. So rev-vdW-DF2 missed our pass mark (0.2 eV and 25%, with differences under 50% off and 85% right in sign). RPBE met it. Trends between faces are barely tested. No measured case had a halogen, a precursor or a large ligand, or was on Mo or a silicide.", "Against 9 binding energies of H, O and small molecules on Ru, Rh and Ir, derived from measurements, the mean absolute error was 0.33 eV (29% of the mean size) in rev-vdW-DF2, 0.49 (43%) in r²SCAN+rVV10, 0.33 (29%) in optB88-vdW and 0.29 (25%) in RPBE. In rev-vdW-DF2, all of them were too strong. RPBE's error is mostly that of NH₃ and two alkanes, which it binds too weakly or not at all. In rev-vdW-DF2, 7 differences between them of over 0.2 eV (0.61 on average) were 25% off, and 100% had the right sign. So rev-vdW-DF2 missed our pass mark (0.2 eV and 25%, with differences under 50% off and 85% right in sign). Trends between faces are barely tested. No measured case had a halogen, a precursor or a large ligand, or was on Mo or a compound."], "this_network": {"fragments": 43, "steps": {"with a saddle": 60, "with no saddle on their lowest proposed path": 2, "dropped, since a fragment of theirs falls apart by itself": 1}, "layers": 14}, "how_steps_are_given": "Each functional's list is the reaction energy and the barrier (electronic, in eV), and log10 of the rate constant per second at 200, 300 and 400 °C. All are for the bare face, and count from reactants that lie apart, so crowding changes them. A rate is the constant times each reactant's coverage, and a landing's is for one site at its dose's pressure. The bonds and the prefactor are rev-vdW-DF2's, and the prefactor goes with the electronic barrier at 300 °C. The lists of fastest steps rank only scissions, chosen transfers and desorption, and not additions or most other reverse steps, which may be faster.", "cycle": {"simulation": "rev-vdW-DF2's at 250 °C", "outcome": "growth; the deposit rises steeply with a longer dose of Ni(CO)4, to several layers", "its last cycle's balance for each Ni atom, to two figures, without traces but with side reactions, which an endless supply of gas can make huge": "Ni(CO)4(g) + Si2H6(g) → NiSi2(s) + 4 CO(g) + 3 H2(g)", "route": "One closed route along that cycle's net flows, for one unit of NiSi2. Others run beside it, so its net reaction needn't be the balance.", "net": {"reaction": "Ni(CO)4(g) + Si2H6(g) → NiSi2(s) + 4 CO(g) + 3 H2(g)", "electronic energy, and free energy at 200, 300 and 400 °C with each gas at 1 bar, in eV": {"rev-vdW-DF2": [1.3, -1.85, -2.44, -3.03], "r²SCAN+rVV10": [1.41, -1.74, -2.34, -2.93], "optB88-vdW": [1.51, -1.64, -2.23, -2.82], "RPBE": [1.58, -1.57, -2.17, -2.76]}, "agreement": "The functionals agree on the sign at 300 °C, where they differ by up to 0.27 eV, or 12% of its mean size.", "by_other_methods": {"about": "Enthalpy at 298 K, partly from measurement. The gases and the solid's free atoms are in each method, in Gaussians, with rev-vdW-DF2's vibrations. The atoms condense by their elements' measured enthalpies of sublimation (CRC Handbook, 2000), and a compound forms from its elements in rev-vdW-DF2. It has no spin–orbit coupling, whose lowering of a heavy atom would put deposition further downhill. No rate or simulation uses it. Against the tabulated enthalpies of 12 reductions of gaseous halides and oxides by H₂, the mean absolute error was 0.46 eV (20% of the mean size) in ωB97M-V, 0.55 (23%) in ωB97M(2) and 0.35 (15%) in CCSD(T). So ωB97M-V missed our pass mark (0.5 eV and 15%). On the 26 reactions by which the slabs' methods were checked, the mean absolute error was 0.72 eV (21% of the mean size) in ωB97M-V, 0.85 (25%) in ωB97M(2) and 0.32 (9.4%) in CCSD(T). On the 3 that burn ligands, the mean absolute error was 1.68 eV (2.7% of the mean size) in ωB97M-V, 1.68 (2.7%) in ωB97M(2) and 0.32 (2.1%) in CCSD(T) (on the 1 that gave a value). No scored case had Rh or Ir. The double hybrid ωB97M(2) can break down on Ni and Co complexes: it gives 4.0 eV for Ni(CO)4 → Ni + 4 CO, over twice CCSD(T)'s 1.9. No scored case had Co.", "enthalpy_at_25_°C_eV": {"CCSD(T)": 0.07, "ωB97M-V": -0.79, "ωB97M(2)": 2.39}}}, "doses": [{"dose": "Ni(CO)4", "sum": "Ni(CO)4(g) + 2 Si* → NiSi2(s) + 4 CO(g)", "steps": [{"step": "Ni(CO)4(g) → Ni(CO)4*", "rev-vdW-DF2": [-0.37, 0.0, 3.8, 3.6, 3.4], "r²SCAN+rVV10": [-0.43, 0.0, 3.8, 3.7, 3.7], "optB88-vdW": [-0.5, 0.0, 3.8, 3.7, 3.7], "RPBE": [0.2, 0.2, -2.0, -1.4, -0.9]}, {"step": "Ni(CO)4* → Ni(CO)3* + CO*", "rev-vdW-DF2": [-0.16, 0.44, 7.4, 8.1, 8.7], "r²SCAN+rVV10": [-0.22, 0.42, 7.6, 8.3, 8.8], "optB88-vdW": [-0.1, 0.51, 6.7, 7.5, 8.1], "RPBE": [0.28, 0.98, 1.6, 3.4, 4.6], "bonds_at_the_saddle": "Ni–C 2.29 Å", "log10_prefactor": 12.0}, {"step": "Ni(CO)3* → Ni(CO)2* + CO*", "rev-vdW-DF2": [0.33, 0.33, 9.5, 10.0, 10.3], "r²SCAN+rVV10": [0.37, 0.37, 8.7, 9.3, 9.8], "optB88-vdW": [0.31, 0.31, 9.7, 10.2, 10.5], "RPBE": [0.21, 0.24, 9.9, 10.3, 10.6], "bonds_at_the_saddle": "Ni–C 2.64 Å", "log10_prefactor": 12.9}, {"step": "Ni(CO)2* → Ni(CO)* + CO*", "rev-vdW-DF2": [0.45, 0.72, 4.9, 6.2, 7.1], "r²SCAN+rVV10": [0.37, 0.67, 5.4, 6.6, 7.4], "optB88-vdW": [0.51, 0.79, 4.1, 5.5, 6.5], "RPBE": [0.41, 0.74, 4.5, 5.9, 6.9], "bonds_at_the_saddle": "Ni–C 2.32 Å", "log10_prefactor": 12.5}, {"step": "Ni(CO)* → Ni* + CO*", "note": "Its lowest proposed path had no saddle. Any further barrier is the height of a pose on that path over the lowest one.", "rev-vdW-DF2": [1.27, 1.35, -1.1, 1.5, 3.3], "r²SCAN+rVV10": [1.35, 1.49, -2.6, 0.3, 2.3], "optB88-vdW": [1.24, 1.3, -0.6, 1.9, 3.6], "RPBE": [1.28, 1.38, -1.4, 1.2, 3.1], "log10_prefactor": 13.3}, {"step": "CO* → CO(g)", "times": "4", "rev-vdW-DF2": [0.26, 0.26, 13.0, 13.1, 13.1], "r²SCAN+rVV10": [0.31, 0.31, 12.6, 13.0, 13.1], "optB88-vdW": [0.27, 0.27, 13.0, 13.1, 13.1], "RPBE": [-0.03, 0.0, 13.0, 13.1, 13.1], "log10_prefactor": 15.4}, {"step": "Ni* → Ni(s)", "reaction_energy_eV": {"rev-vdW-DF2": 0.28, "r²SCAN+rVV10": 0.28, "optB88-vdW": 0.23, "RPBE": 0.4}}, {"step": "1/2 Ni(s) + Si* → 1/2 NiSi2(s)", "times": "2", "reaction_energy_eV": {"rev-vdW-DF2": -0.59, "r²SCAN+rVV10": -0.73, "optB88-vdW": -0.47, "RPBE": -0.49}}]}, {"dose": "Si2H6", "sum": "Si2H6(g) → 3 H2(g) + 2 Si*", "steps": [{"step": "Si2H6(g) → Si2H6*", "rev-vdW-DF2": [-0.36, 0.0, 5.0, 5.0, 4.9], "r²SCAN+rVV10": [-0.35, 0.0, 5.0, 5.0, 4.9], "optB88-vdW": [-0.44, 0.0, 5.0, 5.0, 4.9], "RPBE": [0.2, 0.2, 0.2, 0.8, 1.3]}, {"step": "Si2H6* → SiH3SiH2* + H*", "rev-vdW-DF2": [-0.76, 0.55, 7.0, 7.9, 8.5], "r²SCAN+rVV10": [-0.98, 0.57, 6.8, 7.7, 8.4], "optB88-vdW": [-0.74, 0.6, 6.5, 7.5, 8.1], "RPBE": [-0.68, 0.67, 5.7, 6.8, 7.6], "bonds_at_the_saddle": "Si–H 1.73 Å", "log10_prefactor": 12.7}, {"step": "SiH3SiH2* → SiH2* + SiH3*", "rev-vdW-DF2": [-0.25, 0.66, 5.1, 6.3, 7.1], "r²SCAN+rVV10": [-0.34, 0.72, 4.4, 5.7, 6.6], "optB88-vdW": [-0.17, 0.77, 3.9, 5.3, 6.3], "RPBE": [-0.1, 0.81, 3.5, 4.9, 6.0], "bonds_at_the_saddle": "Si–Si 2.53 Å", "log10_prefactor": 12.1}, {"step": "SiH3* → SiH2* + H*", "rev-vdW-DF2": [0.04, 0.74, 4.7, 6.0, 6.9], "r²SCAN+rVV10": [-0.04, 0.82, 3.8, 5.2, 6.3], "optB88-vdW": [0.12, 0.84, 3.6, 5.1, 6.1], "RPBE": [0.11, 0.83, 3.7, 5.1, 6.2], "bonds_at_the_saddle": "Si–H 1.59 Å", "log10_prefactor": 12.5}, {"step": "SiH2* → SiH* + H*", "times": "2", "rev-vdW-DF2": [-0.1, 0.39, 9.5, 10.1, 10.5], "r²SCAN+rVV10": [-0.14, 0.42, 9.1, 9.8, 10.3], "optB88-vdW": [-0.12, 0.42, 9.2, 9.9, 10.3], "RPBE": [-0.13, 0.37, 9.7, 10.3, 10.7], "bonds_at_the_saddle": "Si–H 1.98 Å", "log10_prefactor": 13.5}, {"step": "SiH* → Si* + H*", "times": "2", "note": "Its lowest proposed path only rose, with no saddle, so the barrier is a lower bound for that path.", "rev-vdW-DF2": [-0.28, 0.14, 11.8, 12.0, 12.2], "r²SCAN+rVV10": [-0.3, 0.19, 11.3, 11.6, 11.8], "optB88-vdW": [-0.32, 0.14, 11.8, 12.0, 12.2], "RPBE": [-0.33, 0.14, 11.8, 12.0, 12.1], "log10_prefactor": 13.2}, {"step": "2 H* → H2*", "times": "3", "rev-vdW-DF2": [0.52, 1.32, 0.0, 2.3, 3.9], "r²SCAN+rVV10": [0.79, 1.58, -2.8, 0.0, 1.9], "optB88-vdW": [0.54, 1.36, -0.5, 1.9, 3.5], "RPBE": [0.45, 1.36, -0.5, 1.9, 3.5], "bonds_at_the_saddle": "H–H 1.08 Å", "log10_prefactor": 13.9}, {"step": "H2* → H2(g)", "times": "3", "rev-vdW-DF2": [0.05, 0.05, 11.3, 11.2, 11.1], "r²SCAN+rVV10": [0.04, 0.04, 11.4, 11.3, 11.2], "optB88-vdW": [0.06, 0.06, 11.1, 11.1, 11.0], "RPBE": [-0.02, 0.0, 12.0, 11.8, 11.6], "log10_prefactor": 11.6}]}]}, "competing_reactions": {"fastest_steps_of_each_reactant_and_ligand": {"Ni(CO)4*": [{"step": "Ni(CO)4* → Ni(CO)4(g)", "rev-vdW-DF2": [0.37, 0.37, 12.7, 13.1, 13.1], "r²SCAN+rVV10": [0.43, 0.43, 12.1, 12.7, 13.1], "optB88-vdW": [0.5, 0.5, 11.4, 12.1, 12.6], "RPBE": [-0.2, 0.0, 13.0, 13.1, 13.1], "log10_prefactor": 16.4}, {"step": "Ni(CO)4* → Ni(CO)3* + CO*", "values": "as above"}], "Si2H6*": [{"step": "Si2H6* → Si2H6(g)", "rev-vdW-DF2": [0.36, 0.36, 11.8, 12.3, 12.6], "r²SCAN+rVV10": [0.35, 0.35, 11.9, 12.4, 12.7], "optB88-vdW": [0.44, 0.44, 11.0, 11.6, 12.0], "RPBE": [-0.2, 0.0, 13.0, 13.1, 13.1], "log10_prefactor": 15.5}, {"step": "Si2H6* → SiH3SiH2* + H*", "values": "as above"}, {"step": "Si2H6* → 2 SiH3*", "rev-vdW-DF2": [-1.05, 0.83, 3.4, 4.8, 5.9], "r²SCAN+rVV10": [-1.28, 0.86, 3.0, 4.6, 5.6], "optB88-vdW": [-1.03, 0.92, 2.3, 4.0, 5.2], "RPBE": [-0.9, 1.07, 0.8, 2.7, 4.1], "bonds_at_the_saddle": "Si–Si 2.61 Å", "log10_prefactor": 12.1}], "CO*": [{"step": "CO* → CO(g)", "values": "as above"}, {"step": "CO* → C* + O*", "rev-vdW-DF2": [0.62, 1.52, -4.0, -1.3, 0.7], "r²SCAN+rVV10": [0.91, 1.75, -6.4, -3.2, -1.0], "optB88-vdW": [0.46, 1.42, -3.0, -0.4, 1.4], "RPBE": [0.69, 1.74, -6.3, -3.1, -0.9], "bonds_at_the_saddle": "C–O 2.42 Å", "log10_prefactor": 12.1}]}, "the_precursor_alone": {"about": "One dose and purge of the precursor on the clean face at 400 °C, in rev-vdW-DF2's simulation.", "gases_given_off_less_taken_up_per_nm2": {"CO(g)": 8.9, "Ni(CO)4(g)": -2.2}, "left_on_each_nm2": {"Si*": 1.4}, "one_of_its_routes": "NiSi2(s) + Ni(CO)4(g) → 2 NiSi(s) + 4 CO(g)", "steps": [{"step": "Ni(CO)4(g) → Ni(CO)4*", "values": "as above"}, {"step": "Ni(CO)4* → Ni(CO)3* + CO*", "values": "as above"}, {"step": "Ni(CO)3* → Ni(CO)2* + CO*", "values": "as above"}, {"step": "Ni(CO)2* → Ni(CO)* + CO*", "values": "as above"}, {"step": "Ni(CO)* → Ni* + CO*", "values": "as above"}, {"step": "CO* → CO(g)", "times": "4", "values": "as above"}, {"step": "Ni* → Ni(s)", "values": "as above"}, {"step": "NiSi2(s) → NiSi(s) + Si*", "times": "2", "reaction_energy_eV": {"rev-vdW-DF2": 0.1, "r²SCAN+rVV10": 0.3, "optB88-vdW": -0.01, "RPBE": 0.04}}, {"step": "1/2 Ni(s) + Si* → 1/2 NiSi2(s)", "times": "2", "values": "as above"}]}, "by_thermodynamics": {"about": "Each reactant's most favourable overall reaction by itself or with the film, whatever its rate, among the calculated solids and this network's gases, by rev-vdW-DF2's free energy at 300 °C.", "Ni(CO)4": {"reaction": "7 NiSi2(s) + Ni(CO)4(g) → 8 NiSi(s) + 2 SiO2(s) + 4 SiC(s)", "electronic energy, and free energy at 200, 300 and 400 °C with each gas at 1 bar, in eV": {"rev-vdW-DF2": [-14.94, -12.99, -12.59, -12.2], "r²SCAN+rVV10": [-15.84, -13.89, -13.49, -13.09], "optB88-vdW": [-15.77, -13.82, -13.42, -13.03], "RPBE": [-11.51, -9.56, -9.16, -8.76]}, "agreement": "The functionals agree on the sign at 300 °C, where they differ by up to 4.33 eV, or 36% of its mean size."}, "Si2H6": {"reaction": "Si2H6(g) → 2 Si(s) + 3 H2(g)", "electronic energy, and free energy at 200, 300 and 400 °C with each gas at 1 bar, in eV": {"rev-vdW-DF2": [-0.58, -1.56, -1.74, -1.92], "r²SCAN+rVV10": [-0.48, -1.46, -1.64, -1.82], "optB88-vdW": [-0.52, -1.49, -1.67, -1.86], "RPBE": [-0.12, -1.1, -1.28, -1.46]}, "agreement": "The functionals agree on the sign at 300 °C, where they differ by up to 0.46 eV, or 29% of its mean size."}}, "decomposition_in_the_gas": {"method": "Single points in Gaussian bases in our DFT code, on PBE0-D3(BJ) structures, for the single steps that a search with the learned potential OrbMol-v2 found likeliest. Saddles have transition-state theory's rates, and bonds that break without one a ceiling, from rejoining at every collision. The rates are for 10 Pa of the vapour in 100 Pa of N2, and are forward ones alone, so less is lost where the products rejoin. Surfaces, chains and routes of several steps aren't counted, and can be far faster. Against 5 measured rates of silanes' and aluminium alkyls' eliminations at high pressure, the rates were off by a mean factor of 18.1 in ωB97M-V, 19.8 in PBE0-D3(BJ) and 86.0 in r²SCAN-D4. As free-energy barriers, in ωB97M-V, 8 differences between them of over 0.2 eV (0.68 on average) were 29% off, and 100% had the right sign. So ωB97M-V missed our pass mark (tenfold, with differences under 50% off and 85% right in sign). No transition metal's rate was checked, nor the slowing at low pressure. These rates aren't in the simulation.", "Ni(CO)4": {"fastest_at_400_°C": "Ni(CO)4 → Ni(CO)3 + CO", "doubts": ["Some of these results are doubtful; see the notes after them."], "log10 of a ceiling on the calculated channels' forward rate per second at 200, 300 and 400 °C": {"ωB97M-V": [4.4, 5.4, 6.0], "PBE0-D3(BJ)": [3.4, 4.7, 5.5], "r²SCAN-D4": [1.8, 3.6, 4.7], "ωB97M(2)": [0.3, 2.5, 3.9], "CCSD(T)": [2.6, 4.2, 5.1]}, "notes_on_the_results": {"doubts": ["ωB97M-V's energy of Ni(CO)4 → Ni(CO)3 + CO is 29 kJ/mol below CCSD(T)'s 131 (both electronic), so the main value is unsure."]}}, "Si2H6": {"fastest_at_400_°C": "Si2H6 → SiH4 + SiH2", "doubts": ["Some of these results are doubtful; see the notes after them."], "log10 of the calculated channels' forward rate per second at 200, 300 and 400 °C": {"ωB97M-V": [-7.6, -3.8, -1.2], "PBE0-D3(BJ)": [-9.8, -5.4, -2.5], "r²SCAN-D4": [-9.9, -5.5, -2.6], "ωB97M(2)": [-8.0, -4.1, -1.5], "CCSD(T)": [-8.0, -4.1, -1.5]}, "notes_on_the_results": {"doubts": ["This molecule is one of the check's. At 327 °C and high pressure, ωB97M-V's rate for single molecules is 25 times too fast."]}}}}, "simulated_growth": {"about": "Simulated every 25 °C. Growth is the metal's atoms a nm² in the last cycle, and counts from 0.15. It's unlimited, as in chemical vapour deposition, if it's over 30 or if a dose of the precursor by itself still deposits over a quarter as much after 200 to 1,900 s of it, on the shared steps, which lack any traps or routes that this cycle's add. That deposit may then still be changing, by tenfold or more. What one reactant deposits otherwise is named at about that share, and etching is a net loss of the metal. Such rates assume an endless supply of gas. Self-limited growth needn't be saturated, since the cycle may clear the residues that stop a reactant by itself. A window is where growth is self-limited, the metal's share of the deposit is within 9 at.% of the film's, the precursor doesn't go on depositing with its residues, and no foreign solid is named. One is named only if it's favoured at the end of every dose (in unlimited growth, of the precursor's), among the elements and the incomplete set of compounds, nearly all binary, that were calculated. The face also has to hold over one atom a nm² of each of its foreign elements, even if only in whole ligands, so a solid may be favoured within a window too. Of several, the one that gains most for each of its atoms is named, though another may be more stable. Wherever growth passed those tests as self-limited, up to five cycles were also run with the precursor's dose 100 times as long, and likewise with that of any co-reactant with Al or Zn. The precursor's part of a deposit is its metal, and that co-reactant's is all the rest. Unless that part was then under 4.5 atoms a nm², or under 7.5 times the usual growth, whole runs followed with the dose 10 and 100 times as long, and one that swings gives its mean. A rise from one length to the next is steep if each usual dose's length adds over 0.15 atoms a nm², and over a quarter of the usual growth. Growth doesn't count as self-limited where that part passes 45 atoms a nm² (80 for the precursor on a metal, with a co-reactant of Si or B, or with one of Al or Zn where the precursor alone deposits under 0.15) with or after a steep rise, even if it then levels off. Where the hundredfold dose gave under 45, but over 13.5 and over 22.5 times the usual growth, a dose 1,000 times as long was run too, which counts only if its own rise is steep. All those runs start from the clean face, which a longer dose can poison sooner, so a rise can be missed. The amounts are given up to 400 °C, and not for the further runs. All four functionals put every checked deposition from a halide, a carbonyl or RuO4 too far uphill, by about half of its enthalpy's mean size, so a lack of growth, or etching, may be false even where they agree.", "doubt": "Any metal from the precursor by itself grows at this compound face's rates, though it would soon cover the face, so such growth may be false. At 225 °C in rev-vdW-DF2 the deposit rises in step with the precursor's dose, though the precursor alone deposits almost nothing. That run has only the shared steps, and may crowd the precursor's own O, N or Si differently, so either result may be false. The precursor's carbon has no sink in the model's main runs, so any that stays shuts the face, and limits the growth by assumption. A lack of deposition by the precursor alone, or a window's upper end, is therefore no sign that it's stable. In the other limit, if its carbon can also become graphite with no barrier, which may be too easy, the precursor alone first goes on depositing at 275 °C in rev-vdW-DF2. Only bare C atoms and chains become graphite, so any other fragments can jam the face, and delay that by over 100 K. Whether rev-vdW-DF2 has a window rests on which adsorbates are assumed to crowd each other.", "rev-vdW-DF2": {"outcomes": {"50 to 150 °C": "no growth of NiSi2, with solid SiO2 favoured", "175 °C": "self-limited growth, with solid SiO2 favoured", "200 °C": "self-limited growth", "225 to 275 °C": "growth; the deposit rises steeply with a longer dose of Ni(CO)4, to several layers", "300 to 650 °C": "unlimited growth"}, "°C": [100, 150, 200, 250, 300, 350, 400], "Ni in a cycle": [0, 0.073, 0.6, 0.99, 1.5, 1.8, 2.2], "Si in a cycle": [0, 0.15, 1.2, 2.0, 2.9, 3.6, 4.5], "Ni from the precursor alone, with no sink for its carbon": [0, 0, 0.03, 0.12, 0.6, 1.2, 2.0], "Ni from the precursor alone, if its residues can form solids, and its carbon graphite, with no barrier": [0, 0, 0.03, 0.12, 0.6, 1.2, 2.0], "atoms a nm² in a cycle with longer doses of Ni(CO)4": {"175 °C": {"times as long": [1, 10, 100], "Ni": [0.28, 1.0, 6.6], "Si": [0.56, 2.0, 13]}, "200 °C": {"times as long": [1, 10, 100, 1000], "Ni": [0.6, 3.0, 23, 48], "Si": [1.2, 6.0, 47, 88]}, "225 °C": {"times as long": [1, 10, 100], "Ni": [0.78, 5.8, 51], "Si": [1.6, 12, 100]}, "250 °C": {"times as long": [1, 10, 100], "Ni": [0.99, 9.5, 71], "Si": [2.0, 19, 140]}, "275 °C": {"times as long": [1, 10, 100], "Ni": [1.2, 12, 87], "Si": [2.5, 25, 170]}}, "C left in broken ligands by its first dose": [0, 0, 0, 0, 0, 0, 0], "at_150_°C_where_the_cycles_give_no_growth": {"left_on_each_nm2": {"Si*": 16, "Ni(CO)*": 2.3, "H*": 1.8}, "most_limiting_step": "Ni(CO)* → Ni* + CO*, in the dose and purge of Si2H6. Its barrier on the bare face is 1.35 eV. Made ten times faster both ways, it raises the growth a few cycles later from 0.073 to 0.29, the most of 10 tried that pile up no residue. Over the last 20 of 200 more cycles the mean growth is 0.28 with that haste, and 0.073 without. It makes a bare adatom, which real growth may not need."}}, "r²SCAN+rVV10": {"outcomes": {"50 to 175 °C": "no growth of NiSi2, with solid SiO2 favoured", "200 to 225 °C": "self-limited growth, with solid SiO2 favoured", "250 °C": "self-limited growth", "275 to 325 °C": "growth; the deposit rises steeply with a longer dose of Ni(CO)4, to several layers", "350 to 650 °C": "unlimited growth"}, "°C": [100, 150, 200, 250, 300, 350, 400], "Ni in a cycle": [0, 0, 0.21, 1.9, 3.5, 6.5, 8.1], "Si in a cycle": [0, 0.0086, 0.43, 3.8, 7.1, 13, 16], "Ni from the precursor alone, with no sink for its carbon": [0, 0, 0.018, 0.082, 0.62, 2.0, 4.6], "Ni from the precursor alone, if its residues can form solids, and its carbon graphite, with no barrier": [0, 0, 0.018, 0.082, 0.62, 2.0, 4.6], "atoms a nm² in a cycle with longer doses of Ni(CO)4": {"225 °C": {"times as long": [1, 10, 100], "Ni": [0.81, 2.4, 15], "Si": [1.6, 4.7, 26]}, "250 °C": {"times as long": [1, 10, 100], "Ni": [1.9, 7.0, 38], "Si": [3.8, 14, 54]}, "275 °C": {"times as long": [1, 10, 100], "Ni": [2.5, 16, 52], "Si": [5.0, 31, 100]}, "300 °C": {"times as long": [1, 10, 100], "Ni": [3.5, 32, 89], "Si": [7.1, 63, 180]}, "325 °C": {"times as long": [1, 10, 100], "Ni": [5.2, 51, 140], "Si": [10, 100, 280]}}, "C left in broken ligands by its first dose": [0, 0, 0, 0, 0, 0, 0], "at_175_°C_where_the_cycles_give_no_growth": {"left_on_each_nm2": {"Si*": 16, "H*": 7.8, "Ni(CO)*": 5.3}, "most_limiting_step": "Ni(CO)* → Ni* + CO*, in the dose and purge of Si2H6. Its barrier on the bare face is 1.49 eV. Made ten times faster both ways, it raises the growth a few cycles later from 0.04 to 0.28, the most of 10 tried that pile up no residue. Over the last 20 of 200 more cycles the mean growth is 0.25 with that haste, and 0.041 without. It makes a bare adatom, which real growth may not need."}}, "optB88-vdW": {"outcomes": {"50 to 125 °C": "no growth of NiSi2, with solid SiO2 favoured", "150 °C": "self-limited growth, with solid SiO2 favoured", "175 to 200 °C": "self-limited growth", "225 to 250 °C": "growth; the deposit rises steeply with a longer dose of Ni(CO)4, to several layers", "275 to 650 °C": "unlimited growth"}, "°C": [100, 150, 200, 250, 300, 350, 400], "Ni in a cycle": [0, 0.28, 1.7, 3.1, 4.4, 5.0, 5.8], "Si in a cycle": [0.0091, 0.56, 3.3, 6.3, 8.8, 10, 12], "Ni from the precursor alone, with no sink for its carbon": [0, 0.0057, 0.063, 0.55, 1.7, 3.8, 5.4], "Ni from the precursor alone, if its residues can form solids, and its carbon graphite, with no barrier": [0, 0.0057, 0.063, 0.55, 1.7, 3.8, 5.4], "atoms a nm² in a cycle with longer doses of Ni(CO)4": {"150 °C": {"times as long": [1, 10, 100], "Ni": [0.28, 0.79, 4.9], "Si": [0.56, 1.6, 8.0]}, "175 °C": {"times as long": [1, 10, 100, 1000], "Ni": [0.99, 3.4, 23, 42], "Si": [2.0, 6.8, 30, 46]}, "200 °C": {"times as long": [1, 10, 100, 1000], "Ni": [1.7, 8.8, 44, 68], "Si": [3.3, 18, 65, 85]}, "225 °C": {"times as long": [1, 10, 100], "Ni": [2.2, 19, 53], "Si": [4.3, 37, 91]}, "250 °C": {"times as long": [1, 10, 100], "Ni": [3.1, 31, 69], "Si": [6.3, 62, 120]}}, "C left in broken ligands by its first dose": [0, 0, 0, 0, 0, 0, 0], "at_125_°C_where_the_cycles_give_no_growth": {"left_on_each_nm2": {"Si*": 16, "H*": 5.1, "Ni(CO)*": 4.3}, "most_limiting_step": "Ni(CO)* → Ni* + CO*, in the dose and purge of Si2H6. Its barrier on the bare face is 1.30 eV. Made ten times faster both ways, it raises the growth a few cycles later from 0.049 to 0.3, the most of 10 tried that pile up no residue. Over the last 20 of 200 more cycles the mean growth is 0.28 with that haste, and 0.049 without. It makes a bare adatom, which real growth may not need."}}, "RPBE": {"outcomes": {"50 to 650 °C": "no growth of NiSi2"}, "°C": [100, 150, 200, 250, 300, 350, 400], "Ni in a cycle": [0, 0, 0, 0, 0, 0, 0], "Si in a cycle": [0, 0, 0, 0, 0, 0, 0], "Ni from the precursor alone, with no sink for its carbon": [0, 0, 0, 0, 0, 0, 0], "Ni from the precursor alone, if its residues can form solids, and its carbon graphite, with no barrier": [0, 0, 0, 0, 0, 0, 0], "still_changing_in_the_last_cycle": "500 °C", "C left in broken ligands by its first dose": [0, 0, 0, 0, 0, 0, 0], "at_400_°C_where_the_cycles_give_no_growth": {"left_on_each_nm2": {"Si*": 1.5}, "most_limiting_step": "None was confirmed. Making Si2H6* → SiH3SiH2* + H* ten times faster both ways raises the growth a few cycles later from 1.7e-06 to 2.3e-05, the most of 6 tried that pile up no residue, but that gain fades. Over the last 20 of 200 more cycles the mean growth is 3.6e-07 with that haste, and 3.3e-06 without. No other step was followed so long."}}, "rev-vdW-DF2, if every adsorbate crowds every other": {"50 to 650 °C": "no growth of NiSi2"}}, "one_simulated_cycle": {"about": "Cycle 4 of rev-vdW-DF2's simulation at 250 °C, on each nm². Only the largest amounts are given.", "doses": [{"dose": "Ni(CO)4", "gases_given_off_less_taken_up": {"CO(g)": 4.0, "Ni(CO)4(g)": -0.99, "H2(g)": 0.0063}, "left_after_its_purge": {"Si*": 14}, "change_in_solids": {"NiSi2(s)": 0.99}}, {"dose": "Si2H6", "gases_given_off_less_taken_up": {"H2(g)": 3.0, "Si2H6(g)": -0.99}, "left_after_its_purge": {"Si*": 16}, "change_in_solids": {}}]}, "simulated_window_up_to_400_°C": {"rev-vdW-DF2": "200 °C", "r²SCAN+rVV10": "250 °C", "optB88-vdW": "175 to 200 °C", "RPBE": "none", "agreement": "The functionals disagree on whether there is one.", "rev-vdW-DF2, if every adsorbate crowds every other": "none", "what the precursor's own deposition leaves of each window if its carbon can also become graphite with no barrier": {"rev-vdW-DF2": "200 °C", "r²SCAN+rVV10": "250 °C", "optB88-vdW": "175 to 200 °C"}, "self-limited growth, without the window's other conditions": {"rev-vdW-DF2": "175 to 200 °C", "r²SCAN+rVV10": "200 to 250 °C", "optB88-vdW": "150 to 200 °C", "RPBE": "none"}}}